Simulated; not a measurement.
{"formula": "Y2Co3Al9", "space_group": "C2/c", "property": "orbital make-up of the electronic states", "method": {"name": "r²SCAN, with Löwdin's projections of the states", "program": "our DFT code", "known_error": "In our tests on 61 crystals, our DFT code and VASP agreed within 0.05 eV on a centre and 1 point on a share nine times in ten, but another choice of orbitals often changes a share by 10 to 60% of itself, and typically moves a centre by 0.1 eV, or by 0.3 for an early metal's d and 0.7 for a metal's p."}, "notes": ["Our DFT code projects the states on free atoms' orbitals, made orthogonal by Löwdin's method, and our own script averages over energy, so counts and shares are approximate.", "A shell's centre is the mean energy of the middle 80% of its filled states, over all its element's atoms, and its marks are the means around their 10% and 90% points. Its count includes its share of the bonds, so a formally empty shell has one too.", "Energies are from the Fermi level, and states are counted down to −12 eV, or −17 for Y 4d and Al 3p. A shell may have gaps between its marks, so its centre is a mean and needn't be a level. Weight in a distant band can pull a mark far out, and the centre too.", "Densities of states are of both spins, and are converged to about 5%, except beside narrow peaks and in dips. Those at the Fermi level are averaged over about 0.1 eV, so beside a steep edge they take in its tail.", "The rest of the states lies in shells that aren't named, such as most elements' outer s, or in no orbital, as between the atoms. Most metals' empty p shells aren't projected on, so their neighbours' counts and shares take in part of that weight.", "The d shell of Y is wide enough to take in part of the neighbours' states, so its weight in the filled states and at the Fermi level can be too high."], "structure": {"cell": {"a": 12.807, "b": 7.326, "c": 10.211, "beta": 114.78}, "sites": [["Y", "8f", 0.1698, 0.0834, 0.2494], ["Co", "4c", 0.25, 0.25, 0], ["Co", "8f", 0.0858, 0.2432, 0.501], ["Al", "4e", 0, 0.3651, 0.25], ["Al", "8f", 0.0602, 0.081, 0.9294], ["Al", "8f", 0.0978, 0.4146, 0.043], ["Al", "8f", 0.1056, 0.3135, 0.7473], ["Al", "8f", 0.2269, 0.4164, 0.4328]], "relaxed_in": "r²SCAN", "starting_structure": "a calculated one from the Alexandria database"}, "values": {"filled_shells": {"Y 4d": {"electrons_per_atom": 2.5, "centre_eV": -2.26, "lower_mark_eV": -5.7, "upper_mark_eV": -0.4}, "Co 3d": {"electrons_per_atom": 8.1, "centre_eV": -1.43, "lower_mark_eV": -2.9, "upper_mark_eV": -0.6}, "Al 3p": {"electrons_per_atom": 2.2, "centre_eV": -3.3, "lower_mark_eV": -7.4, "upper_mark_eV": -0.7}}, "states_at_the_fermi_level_per_eV_per_atom": 0.41, "mean_states_per_eV_per_atom_in_ranges_from_the_fermi_level": {"−1.5 to 0 eV": 1.06, "−0.3 to 0 eV": 0.52, "0 to 0.3 eV": 0.3, "0 to 1.5 eV": 0.24}, "shares_at_the_fermi_level_percent": {"Co 3d": 37, "Al 3p": 33, "Y 4d": 21, "the rest": 9}, "states_at_the_fermi_level_per_eV_per_atom_of_its_element": {"Y 4d": 0.61, "Co 3d": 0.71, "Al 3p": 0.21}}, "ground_state": {"method": "r²SCAN", "program": "our DFT code", "energy_above_hull_meV_per_atom": 0, "magnetic_order": "none"}, "notes_on_the_results": {"notes": ["Within 1.5 eV of the Fermi level the density of states, per eV and atom and averaged over about 0.1 eV, is highest (1.78) at −1.15 eV. It stays above half of that from −1.78 to −0.58 eV, which reaches beyond those 1.5 eV. Within 1.5 eV of the Fermi level it is lowest (0.035) at +0.90 eV."]}, "run_times": {"this_property": ["Our DFT code, r²SCAN single point with density of states (28 atoms, 6×6×6 k-mesh, 12×12×12 k-mesh for the density of states): 6.6 min on 16 vCPUs (Intel Xeon)."]}}